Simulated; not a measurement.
{"formula": "Ni5PdBr12", "space_group": "C2/m", "property": "relaxed structure and formation energy", "method": {"name": "r²SCAN+U+rVV10 (U = 2.4 eV on Ni)", "program": "dft", "known_error": "On oxides and halides with a U in our tests, it missed measured formation enthalpies by 0.03 eV per atom and volumes by 2% on average. Its competing phases and elements may have used any of our builds. Put on one zero, their energies agreed within 0.13 meV per atom in nine of ten, but about one magnetic run in fifty ended in another state."}, "notes": ["A learned potential took the relaxation's first steps, and DFT finished it. No distortion of lower symmetry was looked for, except any that an order of spins or orbitals brings, so the crystal may be unstable against one.", "The hull is built from a list of measured and predicted phases of these elements, in the same method. Most of those were relaxed by a learned potential and then loosely by DFT, which in a few left the potential's cell as it was.", "The energies of the metals with a U, and of O₂, F₂ and Cl₂, each have a shift that is fitted to measured formation enthalpies.", "A label such as Ni1 counts that element's sites, in the structure's order.", "Our list of phases has no other structure of this formula, so none was compared.", "r²SCAN+U+rVV10 can choose the wrong magnetic order, or give one to a crystal that really has none."], "caution": "Some of these results are doubtful; see the notes after them.", "values": {"formation_energy_eV_per_atom": -0.61, "energy_above_hull_meV_per_atom": 12, "band_gap_eV": 1.17, "density_g_per_cm3": 5.23, "volume_Å3_per_atom": 23.96, "magnetic_order": "ferrimagnetic", "kind_of_order_is_decided_in_this_method": true, "net_moment_μB_per_formula_unit": 0.0, "dimensions_of_bonding": 2, "is_polar": false, "nearest_neighbours_Å": {"Ni–Br": 2.55, "Pd–Br": 2.63}, "neighbours": {"Ni1, Ni2 and Ni3": "6 Br at 2.55 to 2.56 Å [NiBr₆ octahedron]", "Pd": "6 Br at 2.63 Å [PdBr₆ octahedron]", "Br1 and Br4": "2 Ni at 2.55 Å and 1 Pd at 2.63 Å", "Br2 and Br3": "3 Ni at 2.56 Å"}, "shortest_distances_of_other_pairs_Å": {"Ni–Ni": 3.68, "Ni–Pd": 3.69}, "lowest_mixture_of_other_formulas": [{"formula": "NiBr2", "space_group": "R-3m", "share_of_atoms": 0.833, "formation_energy_eV_per_atom": -0.666, "structure_is_from": "the Materials Project"}, {"formula": "PdBr2", "space_group": "P2_1/c", "share_of_atoms": 0.167, "formation_energy_eV_per_atom": -0.4, "structure_is_by_analogy": true}], "energy_above_that_mixture_meV_per_atom": 12}, "structure": {"cell": {"a": 6.384, "b": 11.057, "c": 12.404, "beta": 99.88}, "sites": [["Ni", "2a", 0, 0, 0], ["Ni", "4g", 0, 0.3334, 0], ["Ni", "4h", 0, 0.1667, 0.5], ["Pd", "2d", 0, 0.5, 0.5], ["Br", "4i", 0.1963, 0, 0.6192], ["Br", "4i", 0.3722, 0, 0.1166], ["Br", "8j", 0.1279, 0.1666, 0.8838], ["Br", "8j", 0.2115, 0.3283, 0.6192]], "relaxed_in": "r²SCAN+U+rVV10 (U = 2.4 eV on Ni)", "before_relaxation": {"source": "a calculated one from the Alexandria database", "space_group": "C2/m", "cell": {"a": 6.443, "b": 11.167, "c": 13.608, "beta": 90.07}, "sites": [["Ni", "2a", 0, 0, 0], ["Ni", "4g", 0, 0.3334, 0], ["Ni", "4h", 0, 0.1667, 0.5], ["Pd", "2d", 0, 0.5, 0.5], ["Br", "4i", 0.1533, 0, 0.6054], ["Br", "4i", 0.3337, 0, 0.102], ["Br", "8j", 0.1663, 0.1666, 0.8981], ["Br", "8j", 0.1736, 0.3265, 0.6054]]}}, "notes_on_the_results": {"notes": ["Through their 6 Br, Ni1 and Ni2 each share edges with 6 Ni. Through its 6 Br, Ni3 shares edges with 3 Ni and 3 Pd. Through its 6 Br, Pd shares edges with 6 Ni.", "The strongest bonds, judged by their lengths, form layers, and the shortest contact between those is Br–Br at 3.85 Å.", "The formation energy is relative to Ni's fitted energy, fcc Pd (ferromagnetic in r²SCAN+rVV10, unlike the real metal; the moments lower that metal by about 10 meV per Pd atom) and solid Br₂.", "Occupations of the d shells' natural orbitals, out of 1 for each spin, with U = 2.4 eV on Ni: Ni1, majority 1.00 × 5 and minority 1.00 × 3, 0.20 × 2; Ni2, majority 1.00 × 5 and minority 1.00 × 3, 0.20 × 2; Ni3, majority 1.00 × 5 and minority 1.00 × 3, 0.20 × 2.", "Whether the band gap is direct is left open, since the calculated cell is nearly 3 copies of a smaller one, whose bands it folds together.", "The crystal has moments on Pd, which has no U, and in our tests on such compounds the gap in r²SCAN+U+rVV10 was typically a third of HSE06's."]}, "run_times": {"relaxation_and_ground_state": ["The learned potential PET-OMat, first guess at the structure, which DFT may not use (18 atoms): 8 s on 4 vCPUs (AMD EPYC).", "r²SCAN+U+rVV10 single point, 31 runs (spin-polarised): from 13 s (18 atoms, 48 k-points, light settings) to 70 s (36 atoms, 9 k-points, light settings) on 16 vCPUs (Intel Xeon), summing to 12 min.", "r²SCAN+U+rVV10 single point, 23 runs (18 atoms, light settings): from 20 s (18 k-points) to 61 s (18 k-points, spin-polarised) on 4 vCPUs (Intel Xeon), summing to 15 min.", "r²SCAN+U+rVV10 relaxation, 6 runs (spin-polarised): from 39 s (18 atoms, 24 k-points, 8 steps) to 2.6 min (36 atoms, 48 k-points, 4 steps) on 16 vCPUs (Intel Xeon), summing to 6.8 min.", "r²SCAN+U+rVV10 single point with band energies, 3 runs (18 atoms, 96 k-points, spin-polarised): from 57 s (bands at 10 k-points) to 76 s (bands at 87 k-points) on 16 vCPUs (Intel Xeon), summing to 3.5 min.", "Together these used 7.0 vCPU-hours."]}}